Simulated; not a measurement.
{"series": "CHCHCHCHCHC* → CCHCHCHCHC* + H*, on the clean faces of conductors", "what_changes": "the face", "about": "These values are gathered from the members' own records, and the series may have further members that aren't given here. A pair of members is compared in the methods that have both. The methods disagree on it if two put it in opposite orders, each by more than any stated margin, and it's otherwise too close to tell if one is within that margin. Signs are counted likewise. A percentage is null where the mean size is within the margin. Agreement between methods doesn't show that they're right.", "quantities": [{"quantity": "the reaction's energy, in eV", "methods_and_checks": ["Plane-wave PAW DFT. rev-vdW-DF2 made the structures and vibrations, from starts that learned potentials proposed, and r²SCAN+rVV10, optB88-vdW and RPBE are single points on those structures. optB88-vdW is close kin to rev-vdW-DF2, so their agreement shows little, and RPBE has no dispersion, so it binds large fragments too weakly. A star marks what is adsorbed. Each fragment is alone in its cell on a clean face, where a film that grows is crowded and rough. Energies are electronic, with no zero-point energy unless they say so. Against 9 binding energies of H, O and small molecules on Ru, Rh and Ir, derived from measurements, the mean absolute error was 0.33 eV (29% of the mean size) in rev-vdW-DF2, 0.49 (43%) in r²SCAN+rVV10, 0.33 (29%) in optB88-vdW and 0.29 (25%) in RPBE. In rev-vdW-DF2, all of them were too strong. RPBE's error is mostly that of NH₃ and two alkanes, which it binds too weakly or not at all. In rev-vdW-DF2, 7 differences between them of over 0.2 eV (0.61 on average) were 25% off, and 100% had the right sign. So rev-vdW-DF2 missed our pass mark (0.2 eV and 25%, with differences under 50% off and 85% right in sign). Trends between faces are barely tested. No measured case had a halogen, a precursor or a large ligand, or was on Mo or a compound."], "members": [{"member": "Rh(111)", "rev-vdW-DF2": -0.19, "r²SCAN+rVV10": -0.24, "optB88-vdW": -0.16, "RPBE": -0.2}, {"member": "RuAl(110)", "rev-vdW-DF2": -0.31, "r²SCAN+rVV10": -0.45, "optB88-vdW": -0.24, "RPBE": -0.28}], "agreement": {"margin": 0.05, "all methods but RPBE": {"on_each_member's_sign": {"agree": 2, "disagree": 0}, "on_each_pair's_order": {"agree": 1, "disagree": 0}}, "all methods": {"on_each_member's_sign": {"agree": 2, "disagree": 0}, "on_each_pair's_order": {"agree": 1, "disagree": 0}}, "r²SCAN+rVV10 against rev-vdW-DF2": {"on_each_member's_sign": {"agree": 2, "disagree": 0}, "on_each_pair's_order": {"agree": 1, "disagree": 0}, "mean_difference": -0.095, "mean_absolute_difference_as_percent_of_the_mean_size": 38.0, "mean_absolute_difference_in_changes_between_members_as_percent_of_their_mean_size": 75.0}, "optB88-vdW against rev-vdW-DF2": {"on_each_member's_sign": {"agree": 2, "disagree": 0}, "on_each_pair's_order": {"agree": 1, "disagree": 0}, "mean_difference": 0.05, "mean_absolute_difference_as_percent_of_the_mean_size": 20.0, "mean_absolute_difference_in_changes_between_members_as_percent_of_their_mean_size": 33.3}, "RPBE against rev-vdW-DF2": {"on_each_member's_sign": {"agree": 2, "disagree": 0}, "on_each_pair's_order": {"agree": 1, "disagree": 0}, "mean_difference": 0.01, "mean_absolute_difference_as_percent_of_the_mean_size": 8.0, "mean_absolute_difference_in_changes_between_members_as_percent_of_their_mean_size": 33.3}}}, {"quantity": "the barrier, as the rise from the reactants to the highest of them, the top and the products, in eV", "methods_and_checks": ["Plane-wave PAW DFT. rev-vdW-DF2 made the structures and vibrations, from starts that learned potentials proposed, and r²SCAN+rVV10, optB88-vdW and RPBE are single points on those structures. optB88-vdW is close kin to rev-vdW-DF2, so their agreement shows little, and RPBE has no dispersion, so it binds large fragments too weakly. A star marks what is adsorbed. Each fragment is alone in its cell on a clean face, where a film that grows is crowded and rough. Energies are electronic, with no zero-point energy unless they say so. Against 15 barriers of small molecules on Ru, Rh, Ir and NiAl, derived from measurements (three are those of functionals that match molecular beams, one of them RPBE), the mean absolute error was 0.41 eV (46% of the mean size) in rev-vdW-DF2, 0.50 (55%) in r²SCAN+rVV10, 0.35 (39%) in optB88-vdW and 0.16 (18%) in RPBE. On average rev-vdW-DF2 put the 7 from the gas 0.56 eV (77%) too low, the 5 splittings on the surface 0.29 eV (31%) too low and the 3 recombinations 0.28 eV (22%) too high. In rev-vdW-DF2, 29 differences between them of over 0.2 eV (0.87 on average) were 58% off, and 86% had the right sign. So rev-vdW-DF2 missed our pass mark (0.2 eV and 25%, with differences under 50% off and 85% right in sign). RPBE met it. Trends between faces are barely tested. No measured case had a halogen, a precursor or a large ligand, or was on Mo or a silicide."], "members": [{"member": "Rh(111)", "rev-vdW-DF2": 0.36, "r²SCAN+rVV10": 0.35, "optB88-vdW": 0.4, "RPBE": 0.36}, {"member": "RuAl(110)", "rev-vdW-DF2": 0.43, "r²SCAN+rVV10": 0.38, "optB88-vdW": 0.51, "RPBE": 0.45}], "agreement": {"margin": 0.05, "all methods but RPBE": {"on_each_member's_sign": {"agree": 2, "disagree": 0}, "on_each_pair's_order": {"agree": 0, "disagree": 0, "too_close_to_tell": 1}}, "all methods": {"on_each_member's_sign": {"agree": 2, "disagree": 0}, "on_each_pair's_order": {"agree": 0, "disagree": 0, "too_close_to_tell": 1}}, "r²SCAN+rVV10 against rev-vdW-DF2": {"on_each_member's_sign": {"agree": 2, "disagree": 0}, "on_each_pair's_order": {"agree": 0, "disagree": 0, "too_close_to_tell": 1}, "mean_difference": -0.03, "mean_absolute_difference_as_percent_of_the_mean_size": 7.6, "mean_absolute_difference_in_changes_between_members_as_percent_of_their_mean_size": 57.1}, "optB88-vdW against rev-vdW-DF2": {"on_each_member's_sign": {"agree": 2, "disagree": 0}, "on_each_pair's_order": {"agree": 1, "disagree": 0}, "mean_difference": 0.06, "mean_absolute_difference_as_percent_of_the_mean_size": 15.2, "mean_absolute_difference_in_changes_between_members_as_percent_of_their_mean_size": 57.1}, "RPBE against rev-vdW-DF2": {"on_each_member's_sign": {"agree": 2, "disagree": 0}, "on_each_pair's_order": {"agree": 1, "disagree": 0}, "mean_difference": 0.01, "mean_absolute_difference_as_percent_of_the_mean_size": 2.5, "mean_absolute_difference_in_changes_between_members_as_percent_of_their_mean_size": 28.6}}}]}